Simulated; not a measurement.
{"formula": "Sb2Te3", "space_group": "R-3m", "property": "the electronic and static permittivities, Born charges and optical vibrations at Γ", "method": {"name": "the dielectric response, starting from the crystal as relaxed in r²SCANh", "program": "our DFT code", "as_run": ["Our DFT code calculated the response to a field and the vibrations at Γ by perturbation theory in r²SCANh, for the relaxed crystal. The force constants come from a coarser k-mesh than usual, and are corrected by the change that r²SCAN shows between the two."], "in_general": "Perturbation theory gives the electronic permittivity and, except in most magnets, the Born charges. Where it can't take the ground state's functional, another stands in. Harmonic vibrations give the ions' part. Against measurements, r²SCAN's electronic permittivity was typically 5% off (HSE06's 2%), at worst 31% high or 66% low, and the top frequency 3%. Across 120 crystals, r²SCAN's static permittivity was typically 4% off below 20, and 21% above. Our DFT code gives the electrons' response and force constants. A repeat uses VASP. Our own scripts take slopes where runs give only forces or Berry phases, impose symmetry and sum rules, find the modes, and apply Gonze and Lee's formulas."}, "notes": ["Our DFT code calculated the response to a field and the vibrations at Γ by perturbation theory in r²SCANh, for the relaxed crystal. The force constants come from a coarser k-mesh than usual, and are corrected by the change that r²SCAN shows between the two."], "caution": "Some of these results are doubtful; see the notes after them.", "values": {"electronic_permittivity": null, "static_permittivity": null, "refractive_index": null, "birefringence": null, "lowest_optical_vibration_at_Γ_in_cm⁻¹": null, "highest_vibration_at_Γ_without_the_longitudinal_shift_in_cm⁻¹": null, "highest_vibration_at_Γ_with_the_longitudinal_shift_in_cm⁻¹": null}, "structure": {"cell": {"a": 4.284, "c": 32.202}, "sites": [["Sb", "6c", 0, 0, 0.3949], ["Te", "3a", 0, 0, 0], ["Te", "6c", 0, 0, 0.2195]], "relaxed_in": "r²SCANh", "starting_structure": "a measured one from the Crystallography Open Database"}, "notes_on_the_results": {"notes": ["This tool's values are printed only as calculated, and are too unsure to count as results. The response to a field didn't converge with the k-points of our usual mesh, nor with those of a finer one.", "Electronic permittivity ε∞, with the ions held: 30.61 in the plane of a and b and 13.20 along c, with a mean of 24.81. Well below the gap and above the vibrations, the mean gives a refractive index of 4.981, and the birefringence is 1.900, with the lower index for a field along c.", "Born charges in e, as means over directions: Sb +6.81 (principal values +2.24, +9.09 and +9.09), Te1 −5.47 (principal values −6.70, −6.70 and −3.02), Te2 −4.07 (principal values −5.74, −5.74 and −0.73).", "Static permittivity, with the ions free and the cell held: 270 in the plane of a and b and 15.5 along c, with a mean of 185. Of the 161 that the ions add to the mean, 160 comes from the vibration at 52 cm⁻¹ (kinetic energy 61% Sb and 39% Te). The polar vibrations' mean frequency, weighted by what each adds and taken over inverse squares, is 52 cm⁻¹.", "Optical vibrations at Γ, without the longitudinal shift, in cm⁻¹: 46 (×2), 52* (×2), 67, 105* (×2), 113 (×2), 115*, 163*, 177. Those marked * are infrared-active. The lowest one's kinetic energy is 59% Sb and 41% Te, and the highest one's 64% Sb and 36% Te. With the field that a long polar wave brings, the polar vibrations reach 171 cm⁻¹ at most, so the highest frequency is still the 177 of one that isn't polar."], "on_the_method": {"caveats": ["This tool's values are printed only as calculated, and are too unsure to count as results."]}}, "run_times": {"this_calculation": ["Our DFT code, r²SCANh DFPT Γ-point phonons with their ground state (5 atoms, 121 k-points): 16 min on 32 vCPUs (AMD EPYC).", "Our DFT code, r²SCAN DFPT Γ-point phonons with their ground state, 2 runs (5 atoms): 3.8 min (121 k-points) and 4.3 min (338 k-points) on 16 vCPUs (Intel Xeon).", "Our DFT code, r²SCANh single point (5 atoms, 50 k-points): 59 s on 16 vCPUs (Intel Xeon).", "Our DFT code, r²SCANh DFPT permittivity and Born charges with their ground state (5 atoms, 50 k-points): 11 min on 16 vCPUs (Intel Xeon).", "Our DFT code, r²SCANh DFPT permittivity and Born charges with their ground state (5 atoms, 256 k-points): 30 min on 32 vCPUs (Intel Xeon).", "Together these used 30 vCPU-hours."]}}